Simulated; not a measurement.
{"material": "amorphous SiO₂/largely crystalline HfO₂ with an oxide layer of 50% Ba and 50% Rb", "family": "dipole layers between amorphous silica and largely crystalline hafnia", "design": {"dopant": "Ba", "codopant": "Rb", "share": 50}, "added_cations_1e14_per_cm2": {"Ba": 3.63, "Rb": 3.63}, "method": "Learned potentials made this structure. NEP89 quenched the two films, and PET-MAD relaxed them, and then, with every mass set to 25 u, melted the middle of the stack at 5000 K, held it at 3200 K for 4.5 ps, cooled it to 1400 K in 9 ps and then to 100 K, and relaxed it. r²SCAN at 500 eV (PAW, Γ point, dipole correction) then relaxed it for up to 12 steps, towards 0.12 eV/Å. Atoms tagged 0 stayed where the potentials put them, and those tagged 2 moved as one body. The undoped stacks' and crystalline oxides' values were calculated beforehand in the DFT code, with the same PAW files. A threshold shift is the vacuum step of a blank, which is the same stack with a layer of HfO₂, less this stack's.", "check_against_measurements": "This method missed its check: for six elements, differences between mean shifts were 0.32 V off, where 0.25 was allowed and predicting no change gives 0.44. That supports a large change's direction, and not its size. The other quantities are unchecked. No measured shift was compared for Ba. No measured shift was compared for Rb.", "limits": "There is no silicon channel, gate metal or fixed charge, and the layer was put at the interface by hand. The potentials have no explicit long-range electrostatics. PET-MAD's energies favour large dipoles more than r²SCAN's do, so it probably exaggerates differences between layers. The slab's free faces can set its gap. The melt's height is fixed by an assumed volume for each oxide, which the added thickness mostly repeats.", "note": "This is one small glass. Its step scatters from glass to glass by 0.6 to 1.2 V, depending on the layer, so only the mean of many is a prediction. A state's shares are as the DFT code divides it among the atoms, and another division would give other shares.", "zero_of_the_shifts": "The blank only adds HfO₂ to HfO₂, which should shift nothing, yet its vacuum step lies 0.26 ± 0.05 V from that of the stack with no layer, for an unknown cause. So the zero of these shifts is unsure by about that much, and those from the blank were mostly more negative than the measured ones.", "threshold_shift_of_all_cells_V": {"mean": -1.64, "standard_error": 0.106, "cells": 126, "mean_from_the_stack_with_no_layer": -1.378}, "r2SCAN": {"vacuum_step_hafnia_less_silica_eV": 0.77, "slab_gap_eV": 2.009, "highest_filled_state_shares": {"Si": 0.03, "O": 0.92, "Hf": 0.0, "Ba": 0.02, "Rb": 0.03}, "lowest_empty_state_shares": {"Si": 0.48, "O": 0.51, "Hf": 0.0, "Ba": 0.0, "Rb": 0.0}, "threshold_shift_V": -2.011, "largest_force_left_eV_per_angstrom": 0.116, "dopants": {"Ba": {"effective_coordination_number": 5.1, "oxygen_bond_angstrom": 2.677, "share_of_its_oxygens_on_Si": 0.55, "share_of_its_oxygens_on_Hf": 0.45}, "Rb": {"effective_coordination_number": 5.78, "oxygen_bond_angstrom": 2.941, "share_of_its_oxygens_on_Si": 0.62, "share_of_its_oxygens_on_Hf": 0.38}}, "Si_O_Si_bridges": 44, "oxygens_on_one_Si": 8, "O_O_bonds": 0}, "structure_from_the_learned_potentials": {"cell_angstrom": [10.5, 10.5, 30.0], "elements": "Si Si O O O O Si Si O Si Si Si O O Si O O O O O Si Si Si O Si Si O O Si Si O Si O O O O O Si Si O O O O O O O O O O O Si O Si O O O Si O O O Si O O O O O O O O Si Si O O O O O Hf Hf Hf O O O Hf O O O O O Hf O Hf O Hf O O O O Hf O O Hf O Hf Hf Hf O O Hf Hf O Hf O O O O O Hf O O O O O Hf Hf Hf O Hf O Hf O O O O O O Hf O O O O O Hf O Hf O Ba Rb O Rb O O Ba O Rb Rb Ba O Ba", "tags": "11101110100010000010101010011111000100001110011001001010010111100110010111211111121212222121212112221222111211222212111221212112221111222222112111111111111111", "positions_angstrom": [[1.75, 1.336, 11.353], [7.297, 1.439, 9.132], [1.963, 5.754, 9.916], [2.651, 1.291, 7.424], [4.115, 10.164, 13.462], [8.909, 0.003, 11.803], [4.906, 9.186, 12.519], [8.625, 1.405, 6.314], [0.239, 7.476, 12.55], [2.862, 2.906, 7.354], [1.826, 6.92, 8.707], [10.411, 3.842, 6.264], [4.94, 5.215, 13.859], [6.499, 3.457, 7.587], [7.624, 4.631, 7.632], [4.256, 3.054, 6.433], [7.015, 5.874, 6.808], [8.949, 10.359, 5.892], [6.394, 9.828, 12.124], [7.37, 8.236, 5.766], [9.257, 1.568, 11.379], [3.783, 0.12, 7.461], [2.83, 5.172, 11.287], [3.461, 9.398, 6.43], [7.862, 9.218, 11.878], [7.291, 8.768, 8.972], [8.755, 1.414, 7.957], [8.061, 3.814, 14.684], [9.15, 3.952, 13.578], [4.176, 2.918, 9.955], [0.183, 3.768, 14.155], [4.135, 6.547, 13.619], [2.096, 7.242, 5.561], [6.136, 8.044, 8.082], [7.091, 1.838, 5.828], [5.26, 7.739, 13.174], [9.135, 4.276, 7.177], [0.604, 6.722, 6.048], [6.324, 7.329, 6.618], [3.176, 3.6, 8.813], [2.644, 3.225, 14.835], [0.256, 1.675, 10.735], [5.624, 2.165, 9.589], [7.843, 4.937, 9.195], [9.776, 2.42, 5.682], [7.759, 8.272, 10.457], [1.748, 8.307, 9.544], [1.421, 3.504, 6.847], [3.222, 7.095, 7.884], [9.075, 2.753, 12.46], [3.409, 7.758, 6.406], [8.639, 8.682, 8.013], [9.499, 7.078, 13.436], [4.869, 7.239, 5.897], [4.11, 8.813, 11.104], [10.0, 7.893, 5.783], [8.78, 8.806, 6.364], [1.944, 10.249, 11.108], [7.026, 10.352, 9.22], [3.135, 1.914, 10.71], [1.672, 3.289, 13.607], [3.206, 7.227, 14.714], [1.86, 4.207, 12.183], [5.224, 0.85, 7.237], [3.758, 9.966, 8.922], [9.06, 5.494, 12.906], [4.193, 4.273, 10.889], [0.204, 5.249, 5.428], [0.657, 6.54, 7.665], [2.909, 9.328, 10.17], [5.748, 2.313, 6.715], [8.094, 2.031, 10.361], [3.552, 9.679, 20.216], [6.205, 2.455, 20.932], [7.857, 2.481, 24.567], [7.523, 2.476, 17.262], [7.437, 6.181, 19.332], [4.874, 4.259, 20.307], [4.621, 7.883, 20.359], [9.614, 7.163, 15.045], [3.818, 4.7, 18.546], [2.607, 5.985, 24.561], [10.203, 7.571, 20.462], [10.299, 2.483, 24.51], [1.019, 0.647, 18.737], [7.859, 5.979, 24.562], [2.6, 9.484, 24.564], [10.252, 7.736, 22.553], [9.003, 7.732, 24.14], [3.173, 10.385, 17.085], [6.416, 9.48, 23.04], [0.932, 2.467, 20.975], [9.004, 0.73, 24.142], [1.068, 6.001, 20.888], [7.53, 4.227, 22.75], [6.001, 7.737, 18.844], [9.26, 2.831, 19.578], [3.751, 0.732, 24.14], [5.003, 0.73, 22.555], [7.532, 0.728, 22.754], [9.586, 7.823, 16.961], [5.003, 7.73, 22.553], [3.751, 7.733, 24.137], [3.753, 4.232, 24.141], [10.376, 0.844, 20.301], [6.099, 9.449, 20.898], [1.006, 4.432, 18.695], [1.167, 5.985, 23.034], [7.22, 9.498, 19.03], [6.158, 6.061, 20.94], [6.417, 5.979, 23.039], [7.531, 7.732, 22.752], [5.003, 4.231, 22.557], [10.254, 0.732, 22.554], [8.413, 8.07, 19.848], [10.3, 5.984, 24.507], [2.37, 5.945, 19.139], [8.485, 0.437, 19.699], [0.478, 7.378, 18.623], [2.281, 7.736, 22.746], [2.282, 0.735, 22.748], [3.817, 2.475, 20.039], [6.416, 2.478, 23.04], [7.364, 2.266, 19.114], [1.164, 9.485, 23.035], [8.486, 6.169, 17.582], [4.731, 0.774, 20.482], [10.295, 9.485, 24.509], [1.168, 2.484, 23.036], [2.606, 2.484, 24.566], [9.06, 5.687, 20.402], [0.554, 9.43, 20.808], [3.181, 7.709, 18.676], [6.563, 4.298, 19.095], [5.042, 9.48, 24.507], [9.004, 4.229, 24.137], [5.048, 2.48, 24.514], [5.049, 5.984, 24.513], [7.852, 9.481, 24.572], [2.282, 4.234, 22.75], [3.669, 6.032, 20.681], [10.463, 4.186, 20.388], [10.254, 4.23, 22.551], [1.992, 9.425, 18.177], [0.707, 9.01, 16.668], [9.745, 5.944, 10.379], [6.424, 5.696, 11.583], [3.314, 6.416, 12.134], [5.225, 2.377, 13.8], [8.251, 8.095, 12.967], [8.122, 9.089, 17.274], [9.508, 3.821, 16.786], [1.606, 1.751, 12.915], [5.902, 4.845, 16.299], [5.191, 8.861, 16.045], [1.758, 9.158, 14.198], [5.949, 0.65, 18.848], [2.752, 2.43, 17.522]]}, "structure_after_r2SCAN": {"cell_angstrom": [10.5, 10.5, 30.0], "elements": "Si Si O O O O Si Si O Si Si Si O O Si O O O O O Si Si Si O Si Si O O Si Si O Si O O O O O Si Si O O O O O O O O O O O Si O Si O O O Si O O O Si O O O O O O O O Si Si O O O O O Hf Hf Hf O O O Hf O O O O O Hf O Hf O Hf O O O O Hf O O Hf O Hf Hf Hf O O Hf Hf O Hf O O O O O Hf O O O O O Hf Hf Hf O Hf O Hf O O O O O O Hf O O O O O Hf O Hf O Ba Rb O Rb O O Ba O Rb Rb Ba O Ba", "tags": "11101110100010000010101010011111000100001110011001001010010111100110010111211111121212222121212112221222111211222212111221212112221111222222112111111111111111", "positions_angstrom": [[1.778, 1.268, 11.336], [7.309, 1.436, 9.143], [1.972, 5.743, 9.892], [2.651, 1.291, 7.424], [4.102, 10.057, 13.401], [8.936, -0.084, 11.76], [4.93, 9.088, 12.483], [8.625, 1.405, 6.314], [0.261, 7.363, 12.504], [2.862, 2.906, 7.354], [1.826, 6.92, 8.707], [10.411, 3.842, 6.264], [4.911, 5.089, 13.715], [6.499, 3.457, 7.587], [7.624, 4.631, 7.632], [4.256, 3.054, 6.433], [7.015, 5.874, 6.808], [8.949, 10.359, 5.892], [6.422, 9.75, 12.136], [7.37, 8.236, 5.766], [9.32, 1.468, 11.333], [3.783, 0.12, 7.461], [2.811, 5.157, 11.287], [3.461, 9.398, 6.43], [7.884, 9.141, 11.866], [7.291, 8.768, 8.972], [8.755, 1.414, 7.957], [8.005, 3.691, 14.515], [9.184, 3.856, 13.512], [4.176, 2.913, 9.962], [0.196, 3.715, 14.165], [4.147, 6.457, 13.582], [2.096, 7.242, 5.561], [6.136, 8.044, 8.082], [7.091, 1.838, 5.828], [5.28, 7.634, 13.12], [9.135, 4.276, 7.177], [0.604, 6.722, 6.048], [6.324, 7.329, 6.618], [3.176, 3.6, 8.813], [2.703, 3.175, 14.748], [0.303, 1.533, 10.639], [5.637, 2.177, 9.591], [7.843, 4.937, 9.195], [9.776, 2.42, 5.682], [7.754, 8.234, 10.432], [1.757, 8.306, 9.534], [1.421, 3.504, 6.847], [3.222, 7.095, 7.884], [9.234, 2.645, 12.414], [3.409, 7.758, 6.406], [8.639, 8.682, 8.013], [9.519, 6.95, 13.383], [4.869, 7.239, 5.897], [4.188, 8.726, 11.031], [10.0, 7.893, 5.783], [8.78, 8.806, 6.364], [2.029, 10.185, 11.15], [7.026, 10.352, 9.22], [3.141, 1.883, 10.681], [1.675, 3.247, 13.572], [3.288, 7.097, 14.751], [1.827, 4.174, 12.143], [5.224, 0.85, 7.237], [3.758, 9.966, 8.922], [9.096, 5.382, 12.817], [4.174, 4.268, 10.884], [0.204, 5.249, 5.428], [0.657, 6.54, 7.665], [2.953, 9.282, 10.171], [5.748, 2.313, 6.715], [8.132, 1.994, 10.366], [3.387, 9.467, 20.001], [6.027, 2.223, 20.754], [7.652, 2.251, 24.404], [7.292, 2.277, 17.073], [7.272, 5.968, 19.198], [4.703, 4.03, 20.148], [4.462, 7.639, 20.194], [9.581, 6.948, 14.98], [3.658, 4.467, 18.38], [2.402, 5.756, 24.398], [10.049, 7.337, 20.316], [10.094, 2.254, 24.347], [0.888, 0.44, 18.605], [7.654, 5.75, 24.399], [2.395, 9.255, 24.401], [10.048, 7.507, 22.39], [8.798, 7.503, 23.977], [2.981, 10.132, 16.883], [6.212, 9.251, 22.876], [0.731, 2.246, 20.809], [8.799, 0.5, 23.979], [0.902, 5.763, 20.72], [7.325, 3.998, 22.587], [5.851, 7.515, 18.682], [9.081, 2.646, 19.352], [3.546, 0.502, 23.977], [4.798, 0.501, 22.392], [7.327, 0.499, 22.591], [9.435, 7.624, 16.89], [4.798, 7.5, 22.39], [3.546, 7.504, 23.974], [3.548, 4.003, 23.978], [10.213, 0.611, 20.149], [5.921, 9.223, 20.732], [0.831, 4.213, 18.527], [0.962, 5.756, 22.871], [7.069, 9.283, 18.887], [5.963, 5.861, 20.772], [6.212, 5.75, 22.876], [7.326, 7.502, 22.589], [4.798, 4.002, 22.394], [10.049, 0.502, 22.391], [8.283, 7.86, 19.66], [10.095, 5.755, 24.344], [2.207, 5.72, 18.97], [8.327, 0.237, 19.521], [0.347, 7.142, 18.476], [2.076, 7.506, 22.582], [2.077, 0.505, 22.585], [3.638, 2.24, 19.882], [6.211, 2.248, 22.877], [7.184, 2.048, 18.931], [0.959, 9.256, 22.872], [8.307, 5.959, 17.437], [4.574, 0.547, 20.318], [10.09, 9.256, 24.346], [0.963, 2.254, 22.874], [2.401, 2.255, 24.402], [8.892, 5.479, 20.258], [0.396, 9.205, 20.639], [3.036, 7.476, 18.525], [6.402, 4.085, 18.956], [4.837, 9.251, 24.344], [8.799, 4.0, 23.974], [4.843, 2.251, 24.35], [4.844, 5.755, 24.35], [7.647, 9.252, 24.409], [2.077, 4.004, 22.587], [3.489, 5.79, 20.516], [10.283, 3.961, 20.228], [10.049, 4.0, 22.388], [1.859, 9.21, 18.07], [0.528, 8.839, 16.581], [9.782, 5.905, 10.368], [6.476, 5.576, 11.603], [3.247, 6.415, 12.136], [5.342, 2.234, 13.845], [8.285, 7.992, 12.92], [7.958, 8.894, 17.111], [9.33, 3.641, 16.709], [1.582, 1.718, 12.873], [5.694, 4.746, 16.227], [5.213, 8.842, 15.96], [1.781, 9.025, 14.29], [5.787, 0.417, 18.67], [2.571, 2.236, 17.424]]}, "run_times": ["melt and quench of 2 cells with the learned potential PET-MAD, 64 runs (158 atoms): 2,030 to 7,822 s each on 4 vCPUs (AMD EPYC, Intel Xeon).", "r²SCAN relaxation, 126 runs (158 atoms): 132 to 1,208 s each on 16 vCPUs (AMD EPYC, Intel Xeon).", "HSE06 single point, 4 runs (158 atoms): 403 to 913 s each on 16 vCPUs (AMD EPYC, Intel Xeon)."]}